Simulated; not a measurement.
{"material": "amorphous SiO₂/largely crystalline HfO₂ with an oxide layer of Po, at 3.6×10¹⁴ cations/cm²", "family": "thinner and thicker dipole layers between amorphous silica and largely crystalline hafnia", "design": {"dopant": "Po", "codopant": null, "share": 50, "cations": 4}, "added_cations_1e14_per_cm2": {"Po": 3.63}, "method": "Learned potentials made this structure. NEP89 quenched the two films, and PET-MAD relaxed them, and then, with every mass set to 25 u, melted the middle of the stack at 5000 K, held it at 3200 K for 4.5 ps, cooled it to 1400 K in 9 ps and then to 100 K, and relaxed it. r²SCAN at 500 eV (PAW, Γ point, dipole correction) then relaxed it for up to 12 steps, towards 0.12 eV/Å. Atoms tagged 0 stayed where the potentials put them, and those tagged 2 moved as one body. The undoped stacks' and crystalline oxides' values were calculated beforehand in the DFT code, with the same PAW files. A threshold shift is the vacuum step of a blank, which is the same stack with a layer of HfO₂, less this stack's. The blank's layer has as many cations as this one. What HSE06 adds to the blank is taken from a blank with eight. No cell was tested for whether bonds still join the silica to the hafnia.", "check_against_measurements": "At this dose the method failed its check. With La, Al and Y, mean shifts from the blank were 0.165 V off, where predicting no shift gives 0.166, though the three came out in the measured order. From the stack with no layer, which wasn't the check's zero, they were 0.05 V off. The measured values were interpolated or scaled from other doses, and the other elements and quantities are unchecked at this one. No measured shift was compared for Po.", "limits": "There is no silicon channel, gate metal or fixed charge, and the layer was put at the interface by hand. The potentials have no explicit long-range electrostatics. PET-MAD's energies favour large dipoles more than r²SCAN's do, so it probably exaggerates differences between layers. The slab's free faces can set its gap. The melt's height is fixed by an assumed volume for each oxide, which the added thickness mostly repeats.", "note": "This is one small glass. Its step scatters from glass to glass by 0.6 to 1.2 V, depending on the layer, so only the mean of many is a prediction. A state's shares are as the DFT code divides it among the atoms, and another division would give other shares.", "zero_of_the_shifts": "The blank only adds HfO₂ to HfO₂, which should shift nothing, yet its vacuum step lies 0.21 ± 0.05 V from that of the stack with no layer, for an unknown cause. So the zero of these shifts is unsure by about that much, and those from the blank were mostly more negative than the measured ones.", "threshold_shift_of_all_cells_V": {"mean": -0.795, "standard_error": 0.072, "cells": 125, "mean_from_the_stack_with_no_layer": -0.567}, "r2SCAN": {"vacuum_step_hafnia_less_silica_eV": -0.022, "slab_gap_eV": 2.794, "highest_filled_state_shares": {"Si": 0.0, "O": 0.93, "Hf": 0.05, "Po": 0.01}, "lowest_empty_state_shares": {"Si": 0.01, "O": 0.47, "Hf": 0.05, "Po": 0.46}, "threshold_shift_V": -1.299, "largest_force_left_eV_per_angstrom": 0.108, "dopants": {"Po": {"effective_coordination_number": 3.41, "oxygen_bond_angstrom": 2.059, "share_of_its_oxygens_on_Si": 0.5, "share_of_its_oxygens_on_Hf": 0.64}}, "Si_O_Si_bridges": 41, "oxygens_on_one_Si": 14, "O_O_bonds": 0}, "structure_from_the_learned_potentials": {"cell_angstrom": [10.5, 10.5, 28.0], "elements": "Si Si O O O O Si Si O Si Si Si O O Si O O O O O Si Si Si O Si Si O O Si Si O Si O O O O O Si Si O O O O O O O O O O O Si O Si O O O Si O O O Si O O O O O O O O Si Si O O O O O Hf Hf Hf O O O Hf O O O O O Hf O Hf O Hf O O O O Hf O O Hf O Hf Hf Hf O O Hf Hf O Hf O O O O O Hf O O O O O Hf Hf Hf O Hf O Hf O O O O O O Hf O O O O O Hf O Hf O Po Po O O O O O O Po O Po", "tags": "111011101000100000101010100111110001000011100110010010100101111001100101112111111212122221212121122212221112112222121112212121122211112222221121111111111111", "positions_angstrom": [[5.797, 0.637, 15.706], [8.134, 1.129, 9.153], [1.744, 5.575, 9.457], [2.651, 1.291, 7.164], [5.056, 9.795, 15.15], [10.386, 8.413, 11.65], [4.334, 8.062, 12.098], [8.625, 1.405, 6.054], [1.14, 7.428, 14.408], [2.862, 2.906, 7.094], [1.826, 6.92, 8.447], [10.411, 3.842, 6.005], [0.884, 9.357, 19.257], [6.499, 3.457, 7.328], [7.624, 4.631, 7.372], [4.256, 3.054, 6.173], [7.015, 5.874, 6.548], [8.949, 10.359, 5.632], [8.247, 9.841, 12.068], [7.37, 8.236, 5.506], [3.736, 8.828, 15.105], [3.783, 0.12, 7.201], [2.248, 4.027, 9.853], [3.461, 9.398, 6.17], [7.378, 8.505, 11.759], [7.291, 8.768, 8.712], [8.755, 1.414, 7.697], [2.782, 4.826, 14.435], [9.882, 9.758, 12.446], [7.298, 4.029, 10.185], [9.988, 9.676, 14.051], [4.637, 4.886, 11.572], [2.096, 7.242, 5.301], [6.136, 8.044, 7.822], [7.091, 1.838, 5.568], [5.174, 4.393, 13.01], [9.135, 4.276, 6.917], [0.604, 6.722, 5.788], [6.324, 7.329, 6.358], [3.176, 3.6, 8.553], [7.349, 0.24, 16.29], [2.333, 9.705, 15.265], [7.373, 2.408, 9.838], [7.843, 4.937, 8.935], [9.776, 2.42, 5.422], [7.501, 8.083, 10.149], [1.669, 8.3, 9.255], [1.421, 3.504, 6.587], [3.222, 7.095, 7.624], [8.538, 2.107, 14.317], [3.409, 7.758, 6.146], [8.639, 8.682, 7.753], [3.198, 3.784, 15.593], [4.869, 7.239, 5.637], [3.416, 8.964, 11.104], [10.0, 7.893, 5.523], [8.78, 8.806, 6.105], [5.861, 1.754, 14.571], [7.026, 10.352, 8.96], [5.744, 4.429, 10.456], [0.538, 1.262, 10.547], [4.405, 6.517, 11.6], [1.721, 0.308, 9.983], [5.224, 0.85, 6.977], [3.758, 9.966, 8.662], [0.231, 0.637, 12.044], [3.224, 4.192, 11.134], [0.204, 5.249, 5.168], [0.657, 6.54, 7.406], [2.651, 9.509, 9.779], [5.748, 2.313, 6.456], [9.561, 0.968, 9.919], [4.649, 4.151, 16.227], [6.45, 5.575, 16.921], [7.885, 2.512, 22.827], [1.068, 2.623, 19.254], [5.423, 4.47, 18.396], [8.494, 5.763, 16.271], [1.867, 1.107, 15.905], [3.164, 2.267, 15.047], [8.246, 4.463, 11.426], [2.635, 6.016, 22.82], [0.289, 8.716, 15.585], [10.327, 2.515, 22.77], [3.767, 5.694, 18.526], [7.887, 6.01, 22.822], [2.628, 9.516, 22.824], [10.28, 7.767, 20.813], [9.031, 7.764, 22.4], [1.282, 7.83, 17.249], [6.444, 9.512, 21.299], [4.987, 1.053, 17.024], [9.032, 0.761, 22.402], [1.317, 6.119, 19.174], [7.558, 4.258, 21.01], [10.012, 5.186, 15.196], [3.628, 9.325, 18.772], [3.779, 0.763, 22.4], [5.031, 0.762, 20.815], [7.56, 0.759, 21.014], [2.31, 4.158, 18.705], [5.031, 7.761, 20.813], [3.779, 7.764, 22.397], [3.781, 4.264, 22.401], [0.359, 0.703, 18.695], [5.833, 8.703, 12.115], [8.833, 9.142, 18.748], [1.195, 6.016, 21.294], [0.992, 5.57, 14.073], [8.039, 7.151, 12.414], [6.445, 6.01, 21.299], [7.559, 7.763, 21.012], [5.031, 4.262, 20.817], [10.282, 0.763, 20.814], [10.46, 0.073, 16.725], [10.328, 6.016, 22.767], [10.252, 7.531, 18.606], [9.192, 5.727, 18.323], [9.223, 1.875, 18.367], [2.309, 7.767, 21.005], [2.31, 0.766, 21.008], [2.271, 0.915, 17.822], [6.444, 2.509, 21.3], [3.005, 7.579, 18.218], [1.192, 9.516, 21.294], [0.332, 5.467, 12.217], [4.214, 0.716, 18.773], [10.323, 9.516, 22.769], [1.196, 2.515, 21.296], [2.634, 2.516, 22.825], [3.806, 8.113, 13.635], [9.345, 7.702, 16.634], [7.22, 4.521, 14.617], [3.887, 2.915, 18.837], [5.07, 9.512, 22.767], [9.032, 4.26, 22.397], [5.076, 2.512, 22.773], [5.077, 6.016, 22.773], [7.88, 9.512, 22.832], [2.31, 4.265, 21.01], [7.3, 7.059, 15.15], [8.584, 3.764, 18.906], [10.282, 4.261, 20.811], [9.101, 1.858, 16.191], [6.559, 5.777, 19.295], [9.507, 6.459, 11.135], [7.191, 8.99, 17.634], [8.446, 3.687, 16.899], [3.861, 7.745, 16.323], [0.371, 2.305, 15.588], [1.11, 2.83, 10.243], [6.734, 2.966, 19.078], [6.175, 9.97, 19.058], [5.633, 5.847, 15.032], [2.091, 3.962, 16.788], [7.012, 2.959, 13.339]]}, "structure_after_r2SCAN": {"cell_angstrom": [10.5, 10.5, 28.0], "elements": "Si Si O O O O Si Si O Si Si Si O O Si O O O O O Si Si Si O Si Si O O Si Si O Si O O O O O Si Si O O O O O O O O O O O Si O Si O O O Si O O O Si O O O O O O O O Si Si O O O O O Hf Hf Hf O O O Hf O O O O O Hf O Hf O Hf O O O O Hf O O Hf O Hf Hf Hf O O Hf Hf O Hf O O O O O Hf O O O O O Hf Hf Hf O Hf O Hf O O O O O O Hf O O O O O Hf O Hf O Po Po O O O O O O Po O Po", "tags": "111011101000100000101010100111110001000011100110010010100101111001100101112111111212122221212121122212221112112222121112212121122211112222221121111111111111", "positions_angstrom": [[5.868, 0.627, 15.699], [8.143, 1.127, 9.158], [1.748, 5.576, 9.451], [2.651, 1.291, 7.164], [5.128, 9.764, 15.188], [10.402, 8.407, 11.63], [4.359, 8.056, 12.093], [8.625, 1.405, 6.054], [1.183, 7.413, 14.408], [2.862, 2.906, 7.094], [1.826, 6.92, 8.447], [10.411, 3.842, 6.005], [1.019, 9.356, 19.242], [6.499, 3.457, 7.328], [7.624, 4.631, 7.372], [4.256, 3.054, 6.173], [7.015, 5.874, 6.548], [8.949, 10.359, 5.632], [8.27, 9.823, 12.071], [7.37, 8.236, 5.506], [3.791, 8.821, 15.12], [3.783, 0.12, 7.201], [2.258, 4.029, 9.86], [3.461, 9.398, 6.17], [7.408, 8.486, 11.752], [7.291, 8.768, 8.712], [8.755, 1.414, 7.697], [2.828, 4.828, 14.423], [9.906, 9.746, 12.447], [7.329, 4.036, 10.2], [10.034, 9.666, 14.044], [4.662, 4.879, 11.591], [2.096, 7.242, 5.301], [6.136, 8.044, 7.822], [7.091, 1.838, 5.568], [5.194, 4.383, 13.015], [9.135, 4.276, 6.917], [0.604, 6.722, 5.788], [6.324, 7.329, 6.358], [3.176, 3.6, 8.553], [7.428, 0.256, 16.266], [2.404, 9.706, 15.262], [7.4, 2.412, 9.846], [7.843, 4.937, 8.935], [9.776, 2.42, 5.422], [7.529, 8.078, 10.138], [1.667, 8.303, 9.247], [1.421, 3.504, 6.587], [3.222, 7.095, 7.624], [8.573, 2.169, 14.366], [3.409, 7.758, 6.146], [8.639, 8.682, 7.753], [3.261, 3.808, 15.601], [4.869, 7.239, 5.637], [3.432, 8.952, 11.097], [10.0, 7.893, 5.523], [8.78, 8.806, 6.105], [5.89, 1.707, 14.518], [7.026, 10.352, 8.96], [5.776, 4.425, 10.474], [0.549, 1.259, 10.551], [4.425, 6.513, 11.594], [1.736, 0.305, 9.995], [5.224, 0.85, 6.977], [3.758, 9.966, 8.662], [0.233, 0.639, 12.039], [3.248, 4.197, 11.122], [0.204, 5.249, 5.168], [0.657, 6.54, 7.406], [2.657, 9.504, 9.783], [5.748, 2.313, 6.456], [9.58, 0.957, 9.901], [4.724, 4.163, 16.209], [6.446, 5.709, 16.931], [8.005, 2.495, 22.82], [1.213, 2.605, 19.252], [5.512, 4.44, 18.373], [8.522, 5.801, 16.258], [1.914, 1.113, 15.916], [3.213, 2.281, 15.081], [8.308, 4.472, 11.404], [2.755, 6.0, 22.814], [0.351, 8.72, 15.591], [10.447, 2.498, 22.763], [3.902, 5.702, 18.563], [8.007, 5.994, 22.815], [2.748, 9.499, 22.817], [10.4, 7.75, 20.806], [9.151, 7.747, 22.393], [1.349, 7.839, 17.235], [6.564, 9.495, 21.292], [5.082, 1.069, 17.018], [9.152, 0.744, 22.395], [1.435, 6.143, 19.159], [7.678, 4.242, 21.003], [9.999, 5.182, 15.155], [3.762, 9.309, 18.709], [3.899, 0.746, 22.393], [5.151, 0.745, 20.808], [7.68, 0.742, 21.007], [2.404, 4.165, 18.717], [5.151, 7.744, 20.806], [3.899, 7.748, 22.39], [3.901, 4.247, 22.394], [0.442, 0.712, 18.702], [5.858, 8.692, 12.085], [8.933, 9.174, 18.731], [1.315, 6.0, 21.287], [1.023, 5.561, 14.091], [8.066, 7.128, 12.39], [6.565, 5.994, 21.292], [7.679, 7.746, 21.005], [5.151, 4.245, 20.81], [10.402, 0.746, 20.807], [10.529, 0.095, 16.716], [10.448, 5.999, 22.76], [10.341, 7.552, 18.608], [9.319, 5.761, 18.289], [9.344, 1.973, 18.384], [2.429, 7.75, 20.998], [2.43, 0.749, 21.001], [2.36, 0.9, 17.81], [6.564, 2.492, 21.293], [3.068, 7.567, 18.239], [1.312, 9.499, 21.288], [0.367, 5.496, 12.225], [4.321, 0.709, 18.772], [10.443, 9.499, 22.762], [1.316, 2.498, 21.29], [2.754, 2.499, 22.818], [3.857, 8.124, 13.633], [9.392, 7.738, 16.621], [7.219, 4.55, 14.642], [3.976, 2.922, 18.804], [5.19, 9.495, 22.76], [9.152, 4.243, 22.39], [5.196, 2.495, 22.766], [5.197, 5.999, 22.766], [8.0, 9.495, 22.825], [2.43, 4.248, 21.003], [7.341, 7.106, 15.112], [8.598, 3.869, 18.944], [10.402, 4.244, 20.804], [9.163, 1.935, 16.242], [6.823, 5.612, 19.27], [9.544, 6.46, 11.147], [7.303, 9.037, 17.617], [8.411, 3.75, 16.929], [3.913, 7.703, 16.299], [0.434, 2.359, 15.638], [1.123, 2.83, 10.248], [6.788, 2.91, 19.09], [6.295, 9.985, 19.037], [5.672, 5.912, 15.058], [2.166, 4.042, 16.794], [7.04, 2.98, 13.406]]}, "run_times": ["melt and quench of 2 cells with the learned potential PET-MAD, 64 runs (156 atoms): 1,996 to 5,693 s each on 4 vCPUs (AMD EPYC, Intel Xeon).", "r²SCAN relaxation, 128 runs (156 atoms): 351 to 2,498 s each on 16 vCPUs (AMD EPYC, Intel Xeon).", "HSE06 single point, 4 runs (156 atoms): 860 to 1,402 s each on 16 vCPUs (AMD EPYC, Intel Xeon)."]}